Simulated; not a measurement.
{"formula": "NaNbON", "space_group": "Pbcm", "property": "relaxed structure and formation energy", "method": {"name": "r²SCAN", "program": "dft", "known_error": "On compounds other than oxides and halides in our tests, it missed measured formation enthalpies by 0.06 eV per atom and volumes by 1.6% on average. Its competing phases and elements may have used any of our builds. Put on one zero, their energies agreed within 0.13 meV per atom in nine of ten, but about one magnetic run in fifty ended in another state."}, "notes": ["A learned potential took the relaxation's first steps, and DFT finished it. No distortion of lower symmetry was looked for, except any that an order of spins or orbitals brings, so the crystal may be unstable against one.", "The hull is built from a list of measured and predicted phases of these elements, in the same method. Most of those were relaxed by a learned potential and then loosely by DFT, which in a few left the potential's cell as it was.", "In our tests the cohesive energies of 22 transition metals missed by 0.4 eV per atom on average, and a compound carries its elements' errors in proportion.", "The states at the Fermi level are averaged over about 0.1 eV.", "The formation energy is relative to bcc Na, bcc Nb, O₂ molecules and N₂ molecules.", "Our list of phases has no other structure of this formula, so none was compared."], "structure": {"cell": {"a": 7.812, "b": 6.29, "c": 4.435}, "sites": [["Na", "4d", 0.117, 0.0949, 0.25], ["Nb", "4d", 0.3807, 0.5905, 0.25], ["O", "4d", 0.1614, 0.4688, 0.25], ["N", "4d", 0.4022, 0.9171, 0.25]], "relaxed_in": "r²SCAN", "before_relaxation": {"source": "a calculated one from the Open Quantum Materials Database", "space_group": "Pbcm", "cell": {"a": 7.658, "b": 6.182, "c": 4.507}, "sites": [["Na", "4d", 0.1158, 0.0937, 0.25], ["Nb", "4d", 0.3807, 0.5882, 0.25], ["O", "4d", 0.1564, 0.4601, 0.25], ["N", "4d", 0.393, 0.9188, 0.25]]}}, "values": {"formation_energy_eV_per_atom": -1.711, "energy_above_hull_meV_per_atom": 92, "cohesive_energy_eV_per_atom": 5.5, "band_gap_eV": 0.0, "states_at_fermi_level_per_eV_per_atom": 0.33, "unenhanced_sommerfeld_coefficient_mJ_per_K2_per_mol_of_atoms": 0.78, "density_g_per_cm3": 4.45, "volume_Å3_per_atom": 13.62, "magnetic_order": "none", "dimensions_of_bonding": 3, "is_polar": false, "nearest_neighbours_Å": {"Nb–O": 1.88, "Nb–N": 2.02, "Na–O": 2.28}, "neighbours": {"Na": "4 O (2 at 2.28, 1 at 2.31 and 1 at 2.38 Å) and 1 N at 2.49 Å", "Nb": "1 O at 1.88 Å and 4 N (1 at 2.02, 1 at 2.06 and 2 at 2.22 Å) [NbON₄ trigonal bipyramid]", "O": "1 Nb at 1.88 Å and 4 Na (2 at 2.28, 1 at 2.31 and 1 at 2.38 Å)", "N": "4 Nb (1 at 2.02, 1 at 2.06 and 2 at 2.22 Å) and 1 Na at 2.49 Å"}, "shortest_distances_of_other_pairs_Å": {"Na–Na": 2.95, "Nb–Nb": 2.99, "Na–Nb": 3.24}, "lowest_mixture_of_other_formulas": [{"formula": "Na3NbO4", "space_group": "C2/m", "share_of_atoms": 0.5, "formation_energy_eV_per_atom": -2.438, "structure_is_from": "the Materials Project"}, {"formula": "NaNbN2", "space_group": "P2/c", "share_of_atoms": 0.25, "formation_energy_eV_per_atom": -0.998, "structure_is_from": "our own calculations"}, {"formula": "NbN", "space_group": "P-62m", "share_of_atoms": 0.25, "formation_energy_eV_per_atom": -1.338, "structure_is_by_analogy": true}], "energy_above_that_mixture_meV_per_atom": 92}, "notes_on_the_results": {"notes": ["Through its 4 O and 1 N, Na shares edges with 4 Na and 2 Nb, and corners with 4 Na (Na–O–Na 102 to 153°) and 4 Nb. Through its 1 O and 4 N, Nb shares edges with 2 Na and 4 Nb, and corners with 4 Na and 4 Nb (Nb–N–Nb 127 to 171°).", "No lower state came from starting with parallel spins."]}, "run_times": {"relaxation_and_ground_state": ["The learned potential PET-MAD, first guess at the structure, which DFT may not use (16 atoms): 16 s on 4 vCPUs (Intel Xeon).", "r²SCAN single point, 2 runs (16 atoms): 10 s (144 k-points, light settings) and 21 s (54 k-points, spin-polarised) on 4 vCPUs (Intel Xeon).", "r²SCAN single point, 3 runs (16 atoms): from 10 s (420 k-points) to 15 s (144 k-points, spin-polarised, light settings) on 16 vCPUs (Intel Xeon), summing to 35 s.", "r²SCAN relaxation, 2 runs (16 atoms): 15 s (200 k-points, 8 steps) and 17 s (420 k-points, 5 steps) on 16 vCPUs (Intel Xeon).", "r²SCAN single point with band energies (16 atoms, 200 k-points, bands at 198 k-points): 12 s on 16 vCPUs (Intel Xeon).", "Together these used 24 vCPU-minutes."]}}